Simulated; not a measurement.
{"formula": "Ba5Mg2", "space_group": "Ibam", "property": "surface energy and work function", "of": {"face": "(1 1 0)", "termination": "half a plane of Ba, with Mg at 1.19 Å beneath it as cut"}, "method": {"name": "r²SCAN on a slab", "program": "dft", "known_error": "In our r²SCAN tests on four faces of Fe and Ni, work functions were 0.25 to 1.0 eV too low, and Fe's mean surface energy matched measurement; other magnets' are untested."}, "notes": ["The slab was started in the crystal's magnetic order, and no other was tried at the face.", "The surface stress is rough: in our test on one face of a metal, it went from 0.8 to 1.9 N/m with the mesh and the thickness.", "The cut leaves half of one plane on each side, and a face that ends in a whole plane can have very different values.", "The cut breaks 12.9 Ba–Ba (4.19 to 4.83 Å) and 9.4 Ba–Mg (3.78 to 3.97 Å) bonds per nm², for the two new faces together.", "The slab is bare and stoichiometric. A learned potential (PET-OMat) chose its cut and starting positions, from which r²SCAN relaxed it. A reconstruction may have been missed, and no other thickness was tried."], "caution": "Some of these results are doubtful; see the notes after them.", "structure": {"cell": {"a": 9.531, "b": 18.475, "c": 8.205}, "sites": [["Ba", "4a", 0, 0, 0.25], ["Ba", "8g", 0, 0.2291, 0.25], ["Ba", "8j", 0.1504, 0.4188, 0], ["Mg", "8j", 0.2366, 0.6238, 0]], "relaxed_in": "r²SCAN", "starting_structure": "a calculated one from the Alexandria database", "slab": {"atoms": 56, "thickness_A": 16.9, "surface_cell": {"a": 8.2, "b": 20.8, "gamma": 90.0}}}, "values": {"surface_energy_J_per_m2": 0.4, "work_function_eV": 2.54, "tensile_surface_stress_averaged_over_directions_N_per_m": 0.0, "outer_atoms_move_out_from_slab_middle_A": {"Ba": -0.07}}, "ground_state": {"method": "r²SCAN", "program": "dft", "energy_above_hull_meV_per_atom": 34, "magnetic_order": "ferromagnetic", "kind_of_order_is_decided_in_this_method": false}, "notes_on_the_results": {"notes": ["The atoms of so soft a crystal can stay where the learned potential left them, with forces under the limit, so the outer atoms' moves are unsure.", "Another cut of this face gives 0.36 J/m².", "The remaining notes are on the crystal's structure and ground state.", "The magnetic order is undecided, since no other order was obtained on this structure. DFT often gives a metal weak moments that the real one lacks, so this one's may not be real.", "A distortion to a lower symmetry shifts atoms by up to 0.01 Å, which is averaged out in the structure that is given."]}, "run_times": {"this_property": ["The learned potential PET-OMat, first guess at the structure, which DFT may not use (14 atoms): 8 s on 4 vCPUs (AMD EPYC).", "The learned potential PET-OMat, screening and relaxations of candidate slabs, 3 runs (at most 96 atoms): from 48 s (1 face) to 3.3 min (13 faces) on 16 vCPUs, summing to 5.0 min.", "r²SCAN relaxation in a fixed cell, 5 runs (spin-polarised, cell with vacuum): from 4.7 min (28 atoms, 20 k-points, 4 steps) to 46 min (56 atoms, 8 k-points, 6 steps) on 16 vCPUs, summing to 90 min.", "r²SCAN single point, 9 runs (spin-polarised): from 3.7 min (14 atoms, 392 k-points) to 31 min (56 atoms, 18 k-points, cell with vacuum) on 16 vCPUs, summing to 89 min.", "Together these used 49 vCPU-hours.", "These runs were for 5 cuts of its faces together."]}}